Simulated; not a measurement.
{"formula": "LaMnGe3", "space_group": "Cmmm", "property": "Bader charges", "method": {"name": "r²SCAN, with Bader's analysis of the density", "program": "our DFT code", "known_error": "In our tests on over 100 crystals, our DFT code's and VASP's mean charges of an element differed by 0.01 e in the median, and by about 0.3 e at most, in perchlorates, where our DFT code's match a calculation with all the electrons."}, "notes": ["Sites are numbered by element in the order of the structure's list, and are given only where an element's atoms differ by 0.05 e or more.", "A Bader charge is not an oxidation state: in a salt it's usually smaller, and in an alloy it also counts how the atoms share the space.", "Our own script averages the atoms' charges, and gives any maximum of the density on a bond between two like atoms of a non-metal or metalloid to those atoms.", "Electrons between the atoms, as in an electride, count as an atom's unless the density has a maximum there.", "The remaining notes are on the crystal's structure and ground state.", "r²SCAN can give a metal moments that are too large, or that the real one lacks, and can choose the wrong order."], "caution": "The crystal's structure or ground state is in some doubt; see the notes after the results.", "structure": {"cell": {"a": 4.368, "b": 21.893, "c": 4.417}, "sites": [["La", "4i", 0, 0.1677, 0], ["Mn", "4j", 0, 0.3952, 0.5], ["Ge", "4i", 0, 0.4437, 0], ["Ge", "4j", 0, 0.0563, 0.5], ["Ge", "4j", 0, 0.2812, 0.5]], "relaxed_in": "r²SCAN", "starting_structure": "a calculated one from the Alexandria database"}, "values": {"mean_charges_e": {"La": 1.49, "Mn": 0.33, "Ge": -0.61}, "charges_of_unlike_sites_e": {"Ge1": -0.41, "Ge2": -0.41, "Ge3": -0.99}, "mean_basin_volumes_Å3": {"La": 22.7, "Mn": 13.9, "Ge": 23.0}}, "ground_state": {"method": "r²SCAN", "program": "our DFT code", "energy_above_hull_meV_per_atom": 102, "magnetic_order": "antiferromagnetic"}, "notes_on_the_results": {"notes": ["The remaining notes are on the crystal's structure and ground state.", "Another structure of this formula, one built by analogy with a form of LaCrGe₃, in space group P6_3/mmc, lies 52 meV per atom below the crystal."]}, "run_times": {"this_property": ["Our DFT code, r²SCAN single point with Bader charges (10 atoms, 480 k-points, spin-polarised): 78 s on 16 vCPUs (Intel Xeon)."]}}